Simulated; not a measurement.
{"formula": "BaCaLa2Ir", "space_group": "P4/mmm", "property": "relaxed structure and formation energy", "method": {"name": "r²SCAN", "program": "our DFT code", "known_error": "On alloys and other crystals with few anions or none in our tests, it missed measured formation enthalpies by 0.05 eV per atom and volumes by 1.5% on average. Its competing phases and elements may have used any of our builds. Put on one zero, their energies agreed within 0.13 meV per atom in nine of ten, but about one magnetic run in fifty ended in another state."}, "notes": ["A learned potential took the relaxation's first steps, and DFT finished it. No distortion of lower symmetry was looked for, except any that an order of spins or orbitals brings, so the crystal may be unstable against one.", "The values with spin–orbit coupling rest on a further run, with no atom moved. All the others leave it out. In our tests on six compounds, our DFT code and VASP differed by 0.01 eV per atom on average in the coupling's effect on the formation energy.", "The hull is built from a list of measured and predicted phases of these elements, in the same method. Most of those were relaxed by a learned potential and then loosely by DFT, which in a few left the potential's cell as it was.", "In our tests the cohesive energies of 22 transition metals missed by 0.4 eV per atom on average, and a compound carries its elements' errors in proportion.", "The states at the Fermi level are averaged over about 0.1 eV.", "Our list of phases has no other structure of this formula, so none was compared."], "values": {"formation_energy_eV_per_atom": -0.361, "energy_above_hull_meV_per_atom": 51, "cohesive_energy_eV_per_atom": 4.18, "band_gap_eV": 0.0, "states_at_fermi_level_per_eV_per_atom": 0.73, "unenhanced_sommerfeld_coefficient_mJ_per_K2_per_mol_of_atoms": 1.73, "density_g_per_cm3": 5.57, "volume_Å3_per_atom": 38.62, "magnetic_order": "none", "formation_energy_with_spin_orbit_eV_per_atom": -0.343, "band_gap_with_spin_orbit_eV": 0.0, "states_at_fermi_level_with_spin_orbit_per_eV_per_atom": 0.75, "dimensions_of_bonding": 3, "is_polar": false, "nearest_neighbours_Å": {"La–Ir": 2.84, "Ca–Ir": 3.0, "Ba–Ca": 4.01}, "neighbours": {"Ba": "4 Ca at 4.01 Å and 8 La at 4.13 Å [cuboctahedron]", "Ca": "2 Ir at 3.00 Å (180° apart) and 4 Ba at 4.01 Å", "La": "2 Ir at 2.84 Å (180° apart), 4 La at 4.01 Å, 4 Ba at 4.13 Å and 4 Ca at 4.13 Å", "Ir": "4 La at 2.84 Å and 2 Ca at 3.00 Å"}, "energy_above_that_mixture_meV_per_atom": 51}, "structure": {"cell": {"a": 5.672, "c": 6.002}, "sites": [["Ba", "1a", 0, 0, 0], ["Ca", "1c", 0.5, 0.5, 0], ["La", "2e", 0, 0.5, 0.5], ["Ir", "1d", 0.5, 0.5, 0.5]], "relaxed_in": "r²SCAN", "before_relaxation": {"source": "a calculated one from the Alexandria database", "space_group": "P4/mmm", "cell": {"a": 5.692, "c": 5.989}, "sites": [["Ba", "1a", 0, 0, 0], ["Ca", "1c", 0.5, 0.5, 0], ["La", "2e", 0, 0.5, 0.5], ["Ir", "1d", 0.5, 0.5, 0.5]]}}, "notes_on_the_results": {"notes": ["The formation energy is relative to bcc Ba, fcc Ca, double hcp La and fcc Ir.", "No lower state came from starting with parallel spins."]}, "run_times": {"relaxation_and_ground_state": ["The learned potential PET-MAD, first guess at the structure, which DFT may not use (5 atoms): 19 s on 4 vCPUs (AMD EPYC).", "Our DFT code, r²SCAN single point, 4 runs (5 atoms): from 7 s (144 k-points, light settings) to 12 s (144 k-points, spin-polarised, light settings) on 4 vCPUs (AMD EPYC), summing to 42 s.", "Our DFT code, r²SCAN relaxation, 2 runs (5 atoms): 18 s (200 k-points, 5 steps) and 23 s (432 k-points, 4 steps) on 4 vCPUs (AMD EPYC).", "Our DFT code, r²SCAN single point with band energies (5 atoms, 250 k-points, bands at 115 k-points): 18 s on 4 vCPUs (AMD EPYC).", "Our DFT code, r²SCAN single point with density of states (5 atoms, 5×5×5 k-mesh, 10×10×10 k-mesh for the density of states): 12 s on 4 vCPUs (AMD EPYC).", "Our DFT code, r²SCAN+SOC single point with density of states (5 atoms, 5×5×5 k-mesh, 10×10×10 k-mesh for the density of states): 13 s on 16 vCPUs (AMD EPYC).", "Together these used 12 vCPU-minutes."]}}